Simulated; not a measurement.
{"material": "amorphous Ta₀.₆B₀.₄O₂.₁ on 4H-SiC", "family": "amorphous insulators on GaN and silicon carbide", "design": {"channel": "4H-SiC", "host": "Ta", "guest": "B", "share": 0.4, "nitrogen": 0}, "what": "one periodic stack of amorphous Ta₀.₆B₀.₄O₂.₁ and 4H-SiC(0001), with two interfaces", "formula": "Ta19B13C120H24O79Si120", "method": "Quenched from the melt with the learned potential PET-MAD, and partly relaxed in r²SCAN with the channel's inner planes held. The barriers use this stack's line-up, HSE06 edges for the channel, and dielectric-dependent PBE0 edges for the vibrating glass. The channel is two mirrored halves, whose backs are capped with hydrogen and face each other across a gap.", "check_against_measurements": {"summary": "Barriers for holes were compared with 18 photoemission values from three groups, mostly of simple oxides on GaN. A change of insulator within one group's values was 0.63 eV off, against 1.03 eV for predicting no change, but among the metal oxides alone it was hardly better than predicting no change. Barriers for electrons failed the same check (1.6 eV off, no better than no change), and oxynitrides, the interface's own dipole and the other properties are unchecked.", "properties": {"barrier for holes": {"bar": "missed, with an error in a change of 0.63 eV, where 0.5 was allowed and predicting no change gives 1.03", "least_change_taken_as_resolved": "0.65 eV"}}, "failed": {"barrier for electrons": "an error in a change of 1.63 eV, against a bar of 0.50 and 1.60 for predicting no change"}}, "known_limit": "Against 12 measured cases on GaN and SiC, ten of this method's conduction edges were within about 0.8 eV, as often high as low. MgO's was about 3 eV too low, and that of an oxide of Al and Ti 1.5 eV too high. So a change in the barrier for electrons between insulators was no better than predicting none.", "caveats": ["By our own rule, a cell is partly crystallised if its cations' strongest Bragg peak is over half a perfect crystal's. Glassy ones have 0.15 to 0.4 of it, and some lie between.", "The hybrid's gaps of these glasses can miss those of real films by about 2 eV either way. Silica's is 9.9 eV against a measured 8.9 (Afanas'ev and Stesmans, 2000), and MgO's barriers on GaN are 2.3 eV for holes and 0.1 for electrons, against a measured 1.2 and 2.8 (Supardan and colleagues, 2019)."], "quench_ps": 13.8, "partly_crystallised": false, "strongest_bragg_peak_of_the_cations": 0.246, "barriers_ev": {"electrons": 0.368, "holes": 2.942}, "r2scan_gap_at_one_k_point_ev": 2.294, "largest_force_left_ev_angstrom": 0.043, "structure_from_learned_potential": {"lattice_angstrom": [[9.228, 5.328, 0.0], [-9.228, 5.328, 0.0], [0.0, 0.0, 45.199]], "sites_fractional": [["Si", 0.001, 0.5036, 0.6043], ["Si", 0.1664, 0.8379, 0.6068], ["Si", 0.0013, 0.0032, 0.6071], ["Si", 0.1671, 0.3344, 0.6048], ["Si", 0.3325, 0.6672, 0.6051], ["Si", 0.3315, 0.1671, 0.6054], ["Si", 0.5006, 0.4991, 0.606], ["Si", 0.6639, 0.8273, 0.6086], ["Si", 0.4998, 0.0047, 0.6067], ["Si", 0.6735, 0.3367, 0.6075], ["Si", 0.829, 0.6651, 0.6064], ["Si", 0.8364, 0.1714, 0.6073], ["C", 0.1681, 0.6715, 0.5924], ["C", 0.3333, 0.0009, 0.592], ["C", 0.1655, 0.1669, 0.5913], ["C", 0.3343, 0.5013, 0.5922], ["C", 0.5013, 0.8359, 0.5938], ["C", 0.5027, 0.3328, 0.5933], ["C", 0.6652, 0.6665, 0.5917], ["C", 0.8314, 0.9997, 0.5947], ["C", 0.6686, 0.1682, 0.5932], ["C", 0.8337, 0.5026, 0.5917], ["C", 0.9978, 0.8342, 0.5934], ["C", 0.0003, 0.3351, 0.5915], ["Si", 0.167, 0.6679, 0.5505], ["Si", 0.3333, 1.0, 0.5506], ["Si", 0.1661, 0.1663, 0.5502], ["Si", 0.3337, 0.5002, 0.5505], ["Si", 0.5007, 0.834, 0.5512], ["Si", 0.5009, 0.3333, 0.5511], ["Si", 0.6665, 0.6669, 0.5506], ["Si", 0.8327, 0.9997, 0.5516], ["Si", 0.6671, 0.167, 0.5511], ["Si", 0.8327, 0.5003, 0.5504], ["Si", 0.9995, 0.8336, 0.5511], ["Si", 0.9996, 0.3331, 0.5503], ["C", 0.1667, 0.5, 0.5368], ["C", 0.3333, 0.8333, 0.5368], ["C", 0.1667, 1.0, 0.5368], ["C", 0.3333, 0.3333, 0.5368], ["C", 0.5, 0.6667, 0.5368], ["C", 0.5, 0.1667, 0.5368], ["C", 0.6667, 0.5, 0.5368], ["C", 0.8333, 0.8333, 0.5368], ["C", 0.6667, 1.0, 0.5368], ["C", 0.8333, 0.3333, 0.5368], ["C", 0.0, 0.6667, 0.5368], ["C", 0.0, 0.1667, 0.5368], ["Si", 0.1667, 0.5, 0.4949], ["Si", 0.3333, 0.8333, 0.4949], ["Si", 0.1667, 1.0, 0.4949], ["Si", 0.3333, 0.3333, 0.4949], ["Si", 0.5, 0.6667, 0.4949], ["Si", 0.5, 0.1667, 0.4949], ["Si", 0.6667, 0.5, 0.4949], ["Si", 0.8333, 0.8333, 0.4949], ["Si", 0.6667, 1.0, 0.4949], ["Si", 0.8333, 0.3333, 0.4949], ["Si", 0.0, 0.6667, 0.4949], ["Si", 0.0, 0.1667, 0.4949], ["C", 0.1667, 0.6667, 0.4809], ["C", 0.3333, 0.0, 0.4809], ["C", 0.1667, 0.1667, 0.4809], ["C", 0.3333, 0.5, 0.4809], ["C", 0.5, 0.8333, 0.4809], ["C", 0.5, 0.3333, 0.4809], ["C", 0.6667, 0.6667, 0.4809], ["C", 0.8333, 0.0, 0.4809], ["C", 0.6667, 0.1667, 0.4809], ["C", 0.8333, 0.5, 0.4809], ["C", 0.0, 0.8333, 0.4809], ["C", 0.0, 0.3333, 0.4809], ["Si", 0.1667, 0.6667, 0.4392], ["Si", 0.3333, 0.0, 0.4392], ["Si", 0.1667, 0.1667, 0.4392], ["Si", 0.3333, 0.5, 0.4392], ["Si", 0.5, 0.8333, 0.4392], ["Si", 0.5, 0.3333, 0.4392], ["Si", 0.6667, 0.6667, 0.4392], ["Si", 0.8333, 0.0, 0.4392], ["Si", 0.6667, 0.1667, 0.4392], ["Si", 0.8333, 0.5, 0.4392], ["Si", 0.0, 0.8333, 0.4392], ["Si", 0.0, 0.3333, 0.4392], ["C", 1.0, 0.5, 0.4254], ["C", 0.1667, 0.8333, 0.4254], ["C", 0.0, 0.0, 0.4254], ["C", 0.1667, 0.3333, 0.4254], ["C", 0.3333, 0.6667, 0.4254], ["C", 0.3333, 0.1667, 0.4254], ["C", 0.5, 0.5, 0.4254], ["C", 0.6667, 0.8333, 0.4254], ["C", 0.5, 1.0, 0.4254], ["C", 0.6667, 0.3333, 0.4254], ["C", 0.8333, 0.6667, 0.4254], ["C", 0.8333, 0.1667, 0.4254], ["Si", 1.0, 0.5, 0.3835], ["Si", 0.1667, 0.8333, 0.3835], ["Si", 0.0, 0.0, 0.3835], ["Si", 0.1667, 0.3333, 0.3835], ["Si", 0.3333, 0.6667, 0.3835], ["Si", 0.3333, 0.1667, 0.3835], ["Si", 0.5, 0.5, 0.3835], ["Si", 0.6667, 0.8333, 0.3835], ["Si", 0.5, 1.0, 0.3835], ["Si", 0.6667, 0.3333, 0.3835], ["Si", 0.8333, 0.6667, 0.3835], ["Si", 0.8333, 0.1667, 0.3835], ["C", 0.1667, 0.6667, 0.3695], ["C", 0.3333, 0.0, 0.3695], ["C", 0.1667, 0.1667, 0.3695], ["C", 0.3333, 0.5, 0.3695], ["C", 0.5, 0.8333, 0.3695], ["C", 0.5, 0.3333, 0.3695], ["C", 0.6667, 0.6667, 0.3695], ["C", 0.8333, 0.0, 0.3695], ["C", 0.6667, 0.1667, 0.3695], ["C", 0.8333, 0.5, 0.3695], ["C", 0.0, 0.8333, 0.3695], ["C", 0.0, 0.3333, 0.3695], ["H", 0.1667, 0.6667, 0.3458], ["H", 0.3333, 0.0, 0.3458], ["H", 0.1667, 0.1667, 0.3458], ["H", 0.3333, 0.5, 0.3458], ["H", 0.5, 0.8333, 0.3458], ["H", 0.5, 0.3333, 0.3458], ["H", 0.6667, 0.6667, 0.3458], ["H", 0.8333, 0.0, 0.3458], ["H", 0.6667, 0.1667, 0.3458], ["H", 0.8333, 0.5, 0.3458], ["H", 0.0, 0.8333, 0.3458], ["H", 0.0, 0.3333, 0.3458], ["Si", 0.0001, 0.505, 0.9978], ["Si", 0.1677, 0.8351, 1.0], ["Si", 0.0041, 0.0057, 0.0003], ["Si", 0.159, 0.3285, 0.9987], ["Si", 0.3339, 0.672, 0.9996], ["Si", 0.3264, 0.1706, 0.0004], ["Si", 0.4986, 0.5017, 0.9981], ["Si", 0.6679, 0.8398, 0.9996], ["Si", 0.498, 0.003, 0.0017], ["Si", 0.6654, 0.3333, 0.0009], ["Si", 0.8366, 0.6695, 0.9986], ["Si", 0.8316, 0.1692, 0.0012], ["C", 0.1661, 0.6683, 0.0138], ["C", 0.3307, 0.0036, 0.014], ["C", 0.1644, 0.1706, 0.0159], ["C", 0.3301, 0.5, 0.0117], ["C", 0.5006, 0.836, 0.0145], ["C", 0.4985, 0.3358, 0.0133], ["C", 0.6674, 0.6693, 0.0118], ["C", 0.8345, 0.0023, 0.0139], ["C", 0.6649, 0.1677, 0.015], ["C", 0.8332, 0.5022, 0.0133], ["C", 0.0004, 0.8353, 0.0134], ["C", 0.9995, 0.3384, 0.0132], ["Si", 0.1663, 0.6666, 0.0554], ["Si", 0.3323, 0.0004, 0.0557], ["Si", 0.1662, 0.1676, 0.0563], ["Si", 0.3324, 0.4995, 0.0547], ["Si", 0.5002, 0.8336, 0.0558], ["Si", 0.4995, 0.334, 0.0553], ["Si", 0.6669, 0.667, 0.0548], ["Si", 0.8337, 0.0003, 0.0556], ["Si", 0.6664, 0.1668, 0.0562], ["Si", 0.8338, 0.5007, 0.0552], ["Si", 0.0001, 0.8335, 0.0553], ["Si", 0.0006, 0.3348, 0.0552], ["C", 0.1667, 0.5, 0.0695], ["C", 0.3333, 0.8333, 0.0695], ["C", 0.1667, 1.0, 0.0695], ["C", 0.3333, 0.3333, 0.0695], ["C", 0.5, 0.6667, 0.0695], ["C", 0.5, 0.1667, 0.0695], ["C", 0.6667, 0.5, 0.0695], ["C", 0.8333, 0.8333, 0.0695], ["C", 0.6667, 1.0, 0.0695], ["C", 0.8333, 0.3333, 0.0695], ["C", 0.0, 0.6667, 0.0695], ["C", 0.0, 0.1667, 0.0695], ["Si", 0.1667, 0.5, 0.1114], ["Si", 0.3333, 0.8333, 0.1114], ["Si", 0.1667, 1.0, 0.1114], ["Si", 0.3333, 0.3333, 0.1114], ["Si", 0.5, 0.6667, 0.1114], ["Si", 0.5, 0.1667, 0.1114], ["Si", 0.6667, 0.5, 0.1114], ["Si", 0.8333, 0.8333, 0.1114], ["Si", 0.6667, 1.0, 0.1114], ["Si", 0.8333, 0.3333, 0.1114], ["Si", 0.0, 0.6667, 0.1114], ["Si", 0.0, 0.1667, 0.1114], ["C", 0.1667, 0.6667, 0.1254], ["C", 0.3333, 0.0, 0.1254], ["C", 0.1667, 0.1667, 0.1254], ["C", 0.3333, 0.5, 0.1254], ["C", 0.5, 0.8333, 0.1254], ["C", 0.5, 0.3333, 0.1254], ["C", 0.6667, 0.6667, 0.1254], ["C", 0.8333, 0.0, 0.1254], ["C", 0.6667, 0.1667, 0.1254], ["C", 0.8333, 0.5, 0.1254], ["C", 0.0, 0.8333, 0.1254], ["C", 0.0, 0.3333, 0.1254], ["Si", 0.1667, 0.6667, 0.1671], ["Si", 0.3333, 0.0, 0.1671], ["Si", 0.1667, 0.1667, 0.1671], ["Si", 0.3333, 0.5, 0.1671], ["Si", 0.5, 0.8333, 0.1671], ["Si", 0.5, 0.3333, 0.1671], ["Si", 0.6667, 0.6667, 0.1671], ["Si", 0.8333, 0.0, 0.1671], ["Si", 0.6667, 0.1667, 0.1671], ["Si", 0.8333, 0.5, 0.1671], ["Si", 0.0, 0.8333, 0.1671], ["Si", 0.0, 0.3333, 0.1671], ["C", 1.0, 0.5, 0.1809], ["C", 0.1667, 0.8333, 0.1809], ["C", 0.0, 0.0, 0.1809], ["C", 0.1667, 0.3333, 0.1809], ["C", 0.3333, 0.6667, 0.1809], ["C", 0.3333, 0.1667, 0.1809], ["C", 0.5, 0.5, 0.1809], ["C", 0.6667, 0.8333, 0.1809], ["C", 0.5, 1.0, 0.1809], ["C", 0.6667, 0.3333, 0.1809], ["C", 0.8333, 0.6667, 0.1809], ["C", 0.8333, 0.1667, 0.1809], ["Si", 1.0, 0.5, 0.2228], ["Si", 0.1667, 0.8333, 0.2228], ["Si", 0.0, 0.0, 0.2228], ["Si", 0.1667, 0.3333, 0.2228], ["Si", 0.3333, 0.6667, 0.2228], ["Si", 0.3333, 0.1667, 0.2228], ["Si", 0.5, 0.5, 0.2228], ["Si", 0.6667, 0.8333, 0.2228], ["Si", 0.5, 1.0, 0.2228], ["Si", 0.6667, 0.3333, 0.2228], ["Si", 0.8333, 0.6667, 0.2228], ["Si", 0.8333, 0.1667, 0.2228], ["C", 0.1667, 0.6667, 0.2368], ["C", 0.3333, 0.0, 0.2368], ["C", 0.1667, 0.1667, 0.2368], ["C", 0.3333, 0.5, 0.2368], ["C", 0.5, 0.8333, 0.2368], ["C", 0.5, 0.3333, 0.2368], ["C", 0.6667, 0.6667, 0.2368], ["C", 0.8333, 0.0, 0.2368], ["C", 0.6667, 0.1667, 0.2368], ["C", 0.8333, 0.5, 0.2368], ["C", 0.0, 0.8333, 0.2368], ["C", 0.0, 0.3333, 0.2368], ["H", 0.1667, 0.6667, 0.2604], ["H", 0.3333, 0.0, 0.2604], ["H", 0.1667, 0.1667, 0.2604], ["H", 0.3333, 0.5, 0.2604], ["H", 0.5, 0.8333, 0.2604], ["H", 0.5, 0.3333, 0.2604], ["H", 0.6667, 0.6667, 0.2604], ["H", 0.8333, 0.0, 0.2604], ["H", 0.6667, 0.1667, 0.2604], ["H", 0.8333, 0.5, 0.2604], ["H", 0.0, 0.8333, 0.2604], ["H", 0.0, 0.3333, 0.2604], ["B", 0.3568, 0.4388, 0.7998], ["O", 0.8057, 0.6543, 0.6425], ["O", 0.1525, 0.762, 0.8609], ["O", 0.1666, 0.8582, 0.6429], ["O", 0.9265, 0.5654, 0.8967], ["B", 0.4554, 0.9939, 0.6715], ["Ta", 0.0777, 0.8462, 0.8357], ["O", 0.1732, 0.8246, 0.9634], ["O", 0.3558, 0.3062, 0.8008], ["O", 0.6492, 0.198, 0.8717], ["O", 0.1109, 0.9983, 0.8617], ["O", 0.0216, 0.1228, 0.7974], ["Ta", 0.1375, 0.5843, 0.88], ["O", 0.1667, 0.1562, 0.922], ["O", 0.0858, 0.4989, 0.8394], ["O", 0.798, 0.7586, 0.6974], ["Ta", 0.634, 0.3493, 0.7233], ["O", 0.4738, 0.2232, 0.748], ["O", 0.3461, 0.9893, 0.9126], ["O", 0.9636, 0.2429, 0.7458], ["O", 0.7831, 0.467, 0.7479], ["O", 0.5418, 0.1884, 0.8044], ["O", 0.7082, 0.3445, 0.6431], ["O", 0.346, 0.6976, 0.9639], ["O", 0.39, 0.4805, 0.9149], ["Ta", 0.1933, 0.013, 0.6704], ["O", 0.4866, 0.6298, 0.6933], ["O", 0.6706, 0.8599, 0.9638], ["O", 0.8306, 0.1757, 0.9658], ["O", 0.4858, 0.8999, 0.6872], ["O", 0.0538, 0.8738, 0.6986], ["B", 0.4448, 0.354, 0.8688], ["Ta", 0.0152, 0.2914, 0.7856], ["Ta", 0.0292, 0.1948, 0.6698], ["O", 0.9158, 0.7773, 0.7431], ["B", 0.0465, 0.5408, 0.815], ["O", 0.176, 0.0675, 0.7604], ["Ta", 0.2173, 0.0502, 0.8979], ["O", 0.8695, 0.7431, 0.8419], ["O", 0.9444, 0.5468, 0.696], ["B", 0.16, 0.1566, 0.9537], ["O", 0.4981, 0.0198, 0.6429], ["B", 0.9226, 0.8018, 0.7121], ["O", 0.0664, 0.644, 0.7419], ["O", 0.2968, 0.1778, 0.9653], ["B", 0.6894, 0.34, 0.9365], ["O", 0.864, 0.6759, 0.9622], ["O", 0.1657, 0.1621, 0.6895], ["B", 0.6072, 0.8777, 0.8442], ["B", 0.0674, 0.61, 0.713], ["B", 0.365, 0.5089, 0.8866], ["O", 0.4829, 0.9995, 0.9659], ["Ta", 0.7371, 0.3979, 0.8821], ["O", 0.8878, 0.1117, 0.9098], ["Ta", 0.3539, 0.1473, 0.7849], ["O", 0.5977, 0.9855, 0.8364], ["O", 0.2534, 0.9944, 0.812], ["O", 0.6112, 0.4667, 0.6965], ["O", 0.376, 0.2144, 0.8774], ["B", 0.6129, 0.8054, 0.9368], ["O", 0.3119, 0.1538, 0.6409], ["Ta", 0.655, 0.638, 0.6691], ["O", 0.3272, 0.6652, 0.6417], ["Ta", 0.6863, 0.2064, 0.8298], ["O", 0.0018, 0.5179, 0.9615], ["Ta", 0.6946, 0.6809, 0.8177], ["O", 0.858, 0.1935, 0.6438], ["O", 0.4931, 0.4995, 0.9622], ["O", 0.0588, 0.409, 0.9005], ["O", 0.0625, 0.6726, 0.8091], ["O", 0.191, 0.7009, 0.9171], ["Ta", 0.9318, 0.6328, 0.7716], ["O", 0.0247, 0.3573, 0.6855], ["O", 0.6144, 0.6865, 0.9261], ["O", 0.5922, 0.434, 0.8633], ["O", 0.7837, 0.3078, 0.9213], ["O", 0.0331, 0.0279, 0.9649], ["O", 0.8475, 0.9886, 0.7455], ["O", 0.6174, 0.7673, 0.8498], ["O", 0.5088, 0.5019, 0.6418], ["O", 0.3692, 0.4272, 0.864], ["Ta", 0.975, 0.9658, 0.7714], ["O", 0.1618, 0.3261, 0.6405], ["Ta", 0.0085, 0.6908, 0.9345], ["O", 0.3713, 0.0374, 0.686], ["O", 0.7125, 0.2624, 0.7], ["Ta", 0.3739, 0.8574, 0.9372], ["O", 0.0014, 0.828, 0.7924], ["O", 0.133, 0.2886, 0.962], ["O", 0.6312, 0.398, 0.9177], ["O", 0.7561, 0.5735, 0.7944], ["O", 0.0137, 0.0206, 0.6439], ["B", 0.8922, 0.1103, 0.7291], ["Ta", 0.9456, 0.2631, 0.9312], ["O", 0.6524, 0.7962, 0.6446], ["O", 0.9983, 0.5052, 0.64], ["O", 0.202, 0.6434, 0.7018], ["Ta", 0.8707, 0.3804, 0.6698], ["O", 0.8375, 0.2035, 0.8083], ["O", 0.9846, 0.4602, 0.7892], ["O", 0.5383, 0.8597, 0.9211], ["O", 0.77, 0.84, 0.7949], ["O", 0.0554, 0.8586, 0.9142], ["O", 0.4835, 0.5615, 0.8052], ["B", 0.5006, 0.5536, 0.9345], ["O", 0.8797, 0.0958, 0.7], ["Ta", 0.373, 0.7014, 0.6812], ["O", 0.6618, 0.3234, 0.9654], ["O", 0.2221, 0.4205, 0.7912], ["O", 0.8002, 0.406, 0.84], ["O", 0.3248, 0.6101, 0.8796]]}, "structure_after_r2scan": {"lattice_angstrom": [[9.228, 5.328, 0.0], [-9.228, 5.328, 0.0], [0.0, 0.0, 45.199]], "sites_fractional": [["Si", 0.002, 0.502, 0.6042], ["Si", 0.1671, 0.8362, 0.6065], ["Si", 0.002, 0.0013, 0.6068], ["Si", 0.1675, 0.3325, 0.6049], ["Si", 0.3335, 0.6661, 0.6051], ["Si", 0.3323, 0.1658, 0.6054], ["Si", 0.5014, 0.4971, 0.6061], ["Si", 0.6645, 0.8252, 0.6088], ["Si", 0.5006, 0.0033, 0.6066], ["Si", 0.6743, 0.335, 0.6073], ["Si", 0.8301, 0.6633, 0.6062], ["Si", 0.8368, 0.1696, 0.607], ["C", 0.1689, 0.6699, 0.5924], ["C", 0.3343, 0.9999, 0.592], ["C", 0.1663, 0.1658, 0.5914], ["C", 0.3349, 0.4998, 0.5925], ["C", 0.5022, 0.8348, 0.5939], ["C", 0.5032, 0.3314, 0.5934], ["C", 0.6658, 0.6649, 0.5918], ["C", 0.8319, 0.998, 0.5949], ["C", 0.6691, 0.1665, 0.5931], ["C", 0.8348, 0.5013, 0.5916], ["C", 0.9985, 0.8327, 0.5934], ["C", 0.0011, 0.3338, 0.5916], ["Si", 0.1671, 0.6677, 0.5505], ["Si", 0.3334, 0.9998, 0.5506], ["Si", 0.1662, 0.1661, 0.5503], ["Si", 0.3337, 0.4998, 0.5505], ["Si", 0.501, 0.8339, 0.5512], ["Si", 0.501, 0.3329, 0.551], ["Si", 0.6665, 0.6666, 0.5506], ["Si", 0.8326, 0.9992, 0.5516], ["Si", 0.6672, 0.1667, 0.551], ["Si", 0.8329, 0.5001, 0.5504], ["Si", 0.9995, 0.8332, 0.551], ["Si", 0.9998, 0.3329, 0.5503], ["C", 0.1667, 0.5, 0.5368], ["C", 0.3333, 0.8333, 0.5368], ["C", 0.1667, 1.0, 0.5368], ["C", 0.3333, 0.3333, 0.5368], ["C", 0.5, 0.6667, 0.5368], ["C", 0.5, 0.1667, 0.5368], ["C", 0.6667, 0.5, 0.5368], ["C", 0.8333, 0.8333, 0.5368], ["C", 0.6667, 1.0, 0.5368], ["C", 0.8333, 0.3333, 0.5368], ["C", 0.0, 0.6667, 0.5368], ["C", 0.0, 0.1667, 0.5368], ["Si", 0.1667, 0.5, 0.4949], ["Si", 0.3333, 0.8333, 0.4949], ["Si", 0.1667, 1.0, 0.4949], ["Si", 0.3333, 0.3333, 0.4949], ["Si", 0.5, 0.6667, 0.4949], ["Si", 0.5, 0.1667, 0.4949], ["Si", 0.6667, 0.5, 0.4949], ["Si", 0.8333, 0.8333, 0.4949], ["Si", 0.6667, 1.0, 0.4949], ["Si", 0.8333, 0.3333, 0.4949], ["Si", 0.0, 0.6667, 0.4949], ["Si", 0.0, 0.1667, 0.4949], ["C", 0.1667, 0.6667, 0.4809], ["C", 0.3333, 0.0, 0.4809], ["C", 0.1667, 0.1667, 0.4809], ["C", 0.3333, 0.5, 0.4809], ["C", 0.5, 0.8333, 0.4809], ["C", 0.5, 0.3333, 0.4809], ["C", 0.6667, 0.6667, 0.4809], ["C", 0.8333, 0.0, 0.4809], ["C", 0.6667, 0.1667, 0.4809], ["C", 0.8333, 0.5, 0.4809], ["C", 0.0, 0.8333, 0.4809], ["C", 0.0, 0.3333, 0.4809], ["Si", 0.1667, 0.6667, 0.4392], ["Si", 0.3333, 0.0, 0.4392], ["Si", 0.1667, 0.1667, 0.4392], ["Si", 0.3333, 0.5, 0.4392], ["Si", 0.5, 0.8333, 0.4392], ["Si", 0.5, 0.3333, 0.4392], ["Si", 0.6667, 0.6667, 0.4392], ["Si", 0.8333, 0.0, 0.4392], ["Si", 0.6667, 0.1667, 0.4392], ["Si", 0.8333, 0.5, 0.4392], ["Si", 0.0, 0.8333, 0.4392], ["Si", 0.0, 0.3333, 0.4392], ["C", 1.0, 0.5, 0.4254], ["C", 0.1667, 0.8333, 0.4254], ["C", 0.0, 0.0, 0.4254], ["C", 0.1667, 0.3333, 0.4254], ["C", 0.3333, 0.6667, 0.4254], ["C", 0.3333, 0.1667, 0.4254], ["C", 0.5, 0.5, 0.4254], ["C", 0.6667, 0.8333, 0.4254], ["C", 0.5, 1.0, 0.4254], ["C", 0.6667, 0.3333, 0.4254], ["C", 0.8333, 0.6667, 0.4254], ["C", 0.8333, 0.1667, 0.4254], ["Si", 1.0, 0.5, 0.3835], ["Si", 0.1667, 0.8333, 0.3835], ["Si", 0.0, 0.0, 0.3835], ["Si", 0.1667, 0.3333, 0.3835], ["Si", 0.3333, 0.6667, 0.3835], ["Si", 0.3333, 0.1667, 0.3835], ["Si", 0.5, 0.5, 0.3835], ["Si", 0.6667, 0.8333, 0.3835], ["Si", 0.5, 1.0, 0.3835], ["Si", 0.6667, 0.3333, 0.3835], ["Si", 0.8333, 0.6667, 0.3835], ["Si", 0.8333, 0.1667, 0.3835], ["C", 0.1667, 0.6667, 0.3695], ["C", 0.3333, 0.0, 0.3695], ["C", 0.1667, 0.1667, 0.3695], ["C", 0.3333, 0.5, 0.3695], ["C", 0.5, 0.8333, 0.3695], ["C", 0.5, 0.3333, 0.3695], ["C", 0.6667, 0.6667, 0.3695], ["C", 0.8333, 0.0, 0.3695], ["C", 0.6667, 0.1667, 0.3695], ["C", 0.8333, 0.5, 0.3695], ["C", 0.0, 0.8333, 0.3695], ["C", 0.0, 0.3333, 0.3695], ["H", 0.1667, 0.6667, 0.3458], ["H", 0.3333, 0.0, 0.3458], ["H", 0.1667, 0.1667, 0.3458], ["H", 0.3333, 0.5, 0.3458], ["H", 0.5, 0.8333, 0.3458], ["H", 0.5, 0.3333, 0.3458], ["H", 0.6667, 0.6667, 0.3458], ["H", 0.8333, 0.0, 0.3458], ["H", 0.6667, 0.1667, 0.3458], ["H", 0.8333, 0.5, 0.3458], ["H", 0.0, 0.8333, 0.3458], ["H", 0.0, 0.3333, 0.3458], ["Si", 0.9994, 0.5017, 0.9984], ["Si", 0.1671, 0.8318, 0.0002], ["Si", 0.0031, 0.0022, 0.0005], ["Si", 0.1588, 0.3256, 0.9988], ["Si", 0.3336, 0.6687, 0.0001], ["Si", 0.3265, 0.1676, 0.0005], ["Si", 0.4985, 0.4988, 0.9985], ["Si", 0.6672, 0.8365, 0.9997], ["Si", 0.4975, 0.0003, 0.0019], ["Si", 0.665, 0.3307, 0.0012], ["Si", 0.8359, 0.6666, 0.9988], ["Si", 0.8303, 0.1658, 0.0016], ["C", 0.1658, 0.6656, 0.0139], ["C", 0.3302, 0.001, 0.0139], ["C", 0.1641, 0.1679, 0.0158], ["C", 0.3299, 0.4973, 0.0117], ["C", 0.5004, 0.8337, 0.0145], ["C", 0.4983, 0.3331, 0.0132], ["C", 0.6671, 0.6668, 0.0119], ["C", 0.8338, 0.9995, 0.0139], ["C", 0.6642, 0.1653, 0.015], ["C", 0.8323, 0.4995, 0.0134], ["C", 0.0001, 0.8327, 0.0133], ["C", 0.9989, 0.3352, 0.0132], ["Si", 0.1662, 0.6661, 0.0555], ["Si", 0.3322, 0.0, 0.0557], ["Si", 0.1661, 0.1672, 0.0563], ["Si", 0.3321, 0.4988, 0.0548], ["Si", 0.5002, 0.8333, 0.0559], ["Si", 0.4994, 0.3333, 0.0554], ["Si", 0.667, 0.6665, 0.0549], ["Si", 0.8335, 0.9997, 0.0556], ["Si", 0.6661, 0.1662, 0.0562], ["Si", 0.8335, 0.5002, 0.0553], ["Si", 0.0, 0.8331, 0.0554], ["Si", 0.0005, 0.3343, 0.0553], ["C", 0.1667, 0.5, 0.0695], ["C", 0.3333, 0.8333, 0.0695], ["C", 0.1667, 1.0, 0.0695], ["C", 0.3333, 0.3333, 0.0695], ["C", 0.5, 0.6667, 0.0695], ["C", 0.5, 0.1667, 0.0695], ["C", 0.6667, 0.5, 0.0695], ["C", 0.8333, 0.8333, 0.0695], ["C", 0.6667, 1.0, 0.0695], ["C", 0.8333, 0.3333, 0.0695], ["C", 0.0, 0.6667, 0.0695], ["C", 0.0, 0.1667, 0.0695], ["Si", 0.1667, 0.5, 0.1114], ["Si", 0.3333, 0.8333, 0.1114], ["Si", 0.1667, 1.0, 0.1114], ["Si", 0.3333, 0.3333, 0.1114], ["Si", 0.5, 0.6667, 0.1114], ["Si", 0.5, 0.1667, 0.1114], ["Si", 0.6667, 0.5, 0.1114], ["Si", 0.8333, 0.8333, 0.1114], ["Si", 0.6667, 1.0, 0.1114], ["Si", 0.8333, 0.3333, 0.1114], ["Si", 0.0, 0.6667, 0.1114], ["Si", 0.0, 0.1667, 0.1114], ["C", 0.1667, 0.6667, 0.1254], ["C", 0.3333, 0.0, 0.1254], ["C", 0.1667, 0.1667, 0.1254], ["C", 0.3333, 0.5, 0.1254], ["C", 0.5, 0.8333, 0.1254], ["C", 0.5, 0.3333, 0.1254], ["C", 0.6667, 0.6667, 0.1254], ["C", 0.8333, 0.0, 0.1254], ["C", 0.6667, 0.1667, 0.1254], ["C", 0.8333, 0.5, 0.1254], ["C", 0.0, 0.8333, 0.1254], ["C", 0.0, 0.3333, 0.1254], ["Si", 0.1667, 0.6667, 0.1671], ["Si", 0.3333, 0.0, 0.1671], ["Si", 0.1667, 0.1667, 0.1671], ["Si", 0.3333, 0.5, 0.1671], ["Si", 0.5, 0.8333, 0.1671], ["Si", 0.5, 0.3333, 0.1671], ["Si", 0.6667, 0.6667, 0.1671], ["Si", 0.8333, 0.0, 0.1671], ["Si", 0.6667, 0.1667, 0.1671], ["Si", 0.8333, 0.5, 0.1671], ["Si", 0.0, 0.8333, 0.1671], ["Si", 0.0, 0.3333, 0.1671], ["C", 1.0, 0.5, 0.1809], ["C", 0.1667, 0.8333, 0.1809], ["C", 0.0, 0.0, 0.1809], ["C", 0.1667, 0.3333, 0.1809], ["C", 0.3333, 0.6667, 0.1809], ["C", 0.3333, 0.1667, 0.1809], ["C", 0.5, 0.5, 0.1809], ["C", 0.6667, 0.8333, 0.1809], ["C", 0.5, 1.0, 0.1809], ["C", 0.6667, 0.3333, 0.1809], ["C", 0.8333, 0.6667, 0.1809], ["C", 0.8333, 0.1667, 0.1809], ["Si", 1.0, 0.5, 0.2228], ["Si", 0.1667, 0.8333, 0.2228], ["Si", 0.0, 0.0, 0.2228], ["Si", 0.1667, 0.3333, 0.2228], ["Si", 0.3333, 0.6667, 0.2228], ["Si", 0.3333, 0.1667, 0.2228], ["Si", 0.5, 0.5, 0.2228], ["Si", 0.6667, 0.8333, 0.2228], ["Si", 0.5, 1.0, 0.2228], ["Si", 0.6667, 0.3333, 0.2228], ["Si", 0.8333, 0.6667, 0.2228], ["Si", 0.8333, 0.1667, 0.2228], ["C", 0.1667, 0.6667, 0.2368], ["C", 0.3333, 0.0, 0.2368], ["C", 0.1667, 0.1667, 0.2368], ["C", 0.3333, 0.5, 0.2368], ["C", 0.5, 0.8333, 0.2368], ["C", 0.5, 0.3333, 0.2368], ["C", 0.6667, 0.6667, 0.2368], ["C", 0.8333, 0.0, 0.2368], ["C", 0.6667, 0.1667, 0.2368], ["C", 0.8333, 0.5, 0.2368], ["C", 0.0, 0.8333, 0.2368], ["C", 0.0, 0.3333, 0.2368], ["H", 0.1667, 0.6667, 0.2604], ["H", 0.3333, 0.0, 0.2604], ["H", 0.1667, 0.1667, 0.2604], ["H", 0.3333, 0.5, 0.2604], ["H", 0.5, 0.8333, 0.2604], ["H", 0.5, 0.3333, 0.2604], ["H", 0.6667, 0.6667, 0.2604], ["H", 0.8333, 0.0, 0.2604], ["H", 0.6667, 0.1667, 0.2604], ["H", 0.8333, 0.5, 0.2604], ["H", 0.0, 0.8333, 0.2604], ["H", 0.0, 0.3333, 0.2604], ["B", 0.3642, 0.4142, 0.8011], ["O", 0.8076, 0.6505, 0.6424], ["O", 0.1614, 0.7461, 0.8611], ["O", 0.1686, 0.8556, 0.6427], ["O", 0.9306, 0.5526, 0.8966], ["B", 0.4595, 0.9939, 0.6714], ["Ta", 0.0871, 0.8272, 0.8353], ["O", 0.1727, 0.8184, 0.9633], ["O", 0.3643, 0.2819, 0.8021], ["O", 0.6551, 0.1818, 0.8729], ["O", 0.1155, 0.9813, 0.8605], ["O", 0.0245, 0.0942, 0.7972], ["Ta", 0.1402, 0.5686, 0.8814], ["O", 0.1639, 0.1452, 0.9216], ["O", 0.087, 0.4763, 0.841], ["O", 0.8032, 0.7455, 0.6978], ["Ta", 0.6359, 0.3368, 0.7228], ["O", 0.4813, 0.2065, 0.7484], ["O", 0.3429, 0.9782, 0.9125], ["O", 0.9651, 0.2181, 0.7478], ["O", 0.7875, 0.4456, 0.7478], ["O", 0.5521, 0.1628, 0.8046], ["O", 0.7099, 0.3427, 0.6429], ["O", 0.3456, 0.6917, 0.9642], ["O", 0.3951, 0.4638, 0.9147], ["Ta", 0.195, 0.0088, 0.6701], ["O", 0.4939, 0.6292, 0.6936], ["O", 0.6708, 0.8518, 0.9637], ["O", 0.8275, 0.1669, 0.9661], ["O", 0.4898, 0.9002, 0.6872], ["O", 0.0591, 0.8659, 0.6986], ["B", 0.4488, 0.3399, 0.8686], ["Ta", 0.0216, 0.2668, 0.7874], ["Ta", 0.0286, 0.188, 0.6697], ["O", 0.925, 0.753, 0.7427], ["B", 0.0471, 0.5153, 0.8162], ["O", 0.1881, 0.0465, 0.7606], ["Ta", 0.2143, 0.0373, 0.8977], ["O", 0.8782, 0.722, 0.8415], ["O", 0.9494, 0.5395, 0.6961], ["B", 0.1593, 0.1476, 0.9536], ["O", 0.5018, 0.0199, 0.6428], ["B", 0.9288, 0.7854, 0.712], ["O", 0.0737, 0.6166, 0.7423], ["O", 0.2958, 0.1719, 0.9652], ["B", 0.6925, 0.3335, 0.9369], ["O", 0.8646, 0.6711, 0.9622], ["O", 0.1641, 0.1556, 0.6899], ["B", 0.6177, 0.8565, 0.8457], ["B", 0.0735, 0.5951, 0.7127], ["B", 0.3698, 0.4943, 0.8867], ["O", 0.4821, 0.9939, 0.9658], ["Ta", 0.7417, 0.3828, 0.8825], ["O", 0.8807, 0.0934, 0.9106], ["Ta", 0.366, 0.1269, 0.7851], ["O", 0.6048, 0.9635, 0.8388], ["O", 0.2639, 0.9706, 0.8117], ["O", 0.6153, 0.459, 0.6967], ["O", 0.3765, 0.201, 0.8774], ["B", 0.6123, 0.7974, 0.9369], ["O", 0.3126, 0.1518, 0.641], ["Ta", 0.6577, 0.632, 0.6692], ["O", 0.3317, 0.6656, 0.6416], ["Ta", 0.6942, 0.1848, 0.8312], ["O", 0.0012, 0.5141, 0.9619], ["Ta", 0.7033, 0.6586, 0.8175], ["O", 0.8579, 0.1901, 0.6439], ["O", 0.4947, 0.4936, 0.9625], ["O", 0.0586, 0.3927, 0.9015], ["O", 0.0649, 0.6474, 0.8097], ["O", 0.1915, 0.6891, 0.9176], ["Ta", 0.939, 0.6076, 0.7717], ["O", 0.0246, 0.3497, 0.686], ["O", 0.6113, 0.6778, 0.9257], ["O", 0.5963, 0.4164, 0.8629], ["O", 0.7856, 0.298, 0.9219], ["O", 0.0321, 0.022, 0.965], ["O", 0.867, 0.9663, 0.7429], ["O", 0.63, 0.7466, 0.8502], ["O", 0.5104, 0.497, 0.6421], ["O", 0.3762, 0.4162, 0.8637], ["Ta", 0.9871, 0.9426, 0.7704], ["O", 0.1606, 0.3209, 0.6407], ["Ta", 0.0081, 0.681, 0.9353], ["O", 0.3741, 0.0366, 0.6858], ["O", 0.7125, 0.2521, 0.6988], ["Ta", 0.3737, 0.8498, 0.9377], ["O", 0.0122, 0.8052, 0.7918], ["O", 0.1301, 0.2819, 0.9617], ["O", 0.6373, 0.393, 0.9176], ["O", 0.7642, 0.5503, 0.7946], ["O", 0.0139, 0.0155, 0.6439], ["B", 0.9003, 0.0924, 0.7291], ["Ta", 0.9448, 0.2458, 0.932], ["O", 0.6532, 0.7919, 0.645], ["O", 0.0014, 0.5022, 0.64], ["O", 0.2076, 0.6353, 0.7006], ["Ta", 0.8724, 0.3744, 0.669], ["O", 0.8513, 0.1821, 0.8122], ["O", 0.9874, 0.4345, 0.7902], ["O", 0.537, 0.8516, 0.9211], ["O", 0.7765, 0.8137, 0.7937], ["O", 0.0537, 0.847, 0.9139], ["O", 0.4905, 0.5378, 0.8055], ["B", 0.5022, 0.5433, 0.9346], ["O", 0.8787, 0.0878, 0.7001], ["Ta", 0.3818, 0.7016, 0.6809], ["O", 0.6634, 0.319, 0.9655], ["O", 0.228, 0.3938, 0.7934], ["O", 0.8039, 0.3859, 0.8403], ["O", 0.3277, 0.5949, 0.8807]]}, "definitions": "The barrier for holes is the channel's valence edge less the insulator's, and that for electrons is the insulator's conduction edge less the channel's. By our own rule, the glass's valence edge passes over one filled level for every 20 anions, which in oxides usually puts it 0.2 to 0.7 eV under the highest, and with nitrogen can put it further. Its conduction edge passes over up to as many empty levels that are spread over fewer than ten atoms.", "run_times": ["r²SCAN and HSE06 on the channel's crystal (8 atoms): 8 s on 16 vCPUs (Intel Xeon).", "melt, quench and vibrations of the glass with PET-MAD, 6 runs (105 atoms): 1,685 to 2,879 s each on 4 vCPUs (AMD EPYC).", "r²SCAN relaxation of the glass in the DFT code, 6 runs (105 atoms): 260 to 585 s each on 16 vCPUs (AMD EPYC, Intel Xeon).", "levels of the glass in the DFT code, once with HSE06 and twice with dielectric-dependent PBE0, 6 runs (105 atoms): 234 to 442 s each on 16 vCPUs (AMD EPYC).", "melt and quench of the insulator on the channel with PET-MAD, 10 runs (279 atoms): 723 to 2,339 s each on 16 vCPUs (AMD EPYC, Intel Xeon).", "r²SCAN relaxation of the stack in the DFT code, 10 runs (375 atoms): 193 to 416 s each on 16 vCPUs (AMD EPYC, Intel Xeon)."]}